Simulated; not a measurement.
{"material": "Pm-3m YB₆(111) on Pm-3m BaMoO₃(111)", "family": "joints between two conductors", "design": {"substrate": "BaMoO3", "film": "YB6", "fit": 1}, "method": "One abrupt interface between two stoichiometric slabs in vacuum, at 0 K, with the film strained to the substrate. Indices are on the axes of each space group's standard setting. Each crystal was relaxed beforehand in r²SCAN+rVV10 in VASP. The learned potential PET-MAD ranked its faces and endings, and with D3 chose the arrangement, and but for magnetic metals and some other magnets set the film's thinning and inner displacements and each slab's far face, which DFT holds as they are. r²SCAN+rVV10 in our DFT code (PAW, 480 eV, dipole correction) relaxed up to 6 Å on each side of the interface, and the same atoms of each slab alone, for up to three pairs of endings. The values are those of the pair with the highest work of separation less the cost of its two cuts, which is the potential's less what the bare slabs gain in DFT.", "check_against_measurements": {"summary": "The works were compared with published values for 30 pairs. The 6 pairs of solid elements, whose values rest on estimated surface energies, were 0.27 J/m² off (root mean square), but the 24 of a metal on a carbide, nitride or boride, mostly measured as liquid drops and then raised by 28% (the median by which the solid metals' calculated surface energies exceed their liquids' measured surface tensions), were 1.3 J/m² too high on average, and their differences hardly beat predicting none (1.15 against 1.26 J/m²). The work functions of 41 faces, nearly all of elements, were 0.31 eV off, and 0.11 eV too low on average. Works between other compounds, and the distance, are unchecked. About a fifth of the library was added after this comparison: most of its magnets, ordered alloys and semimetals, every crystal of over 24 atoms, and those with Pr, Nd or a noble gas.", "properties": {"work of separation": {"bar": "missed, with an error in a change of 1.18 J/m², against a bar of 0.45 and 1.44 for predicting no change", "least_change_taken_as_resolved": "1.45 J/m²"}, "contact potential": {"bar": "missed, with an error in a change of 0.41 eV, against a bar of 0.30 and 0.82 for predicting no change", "least_change_taken_as_resolved": "0.45 eV"}}}, "warnings": ["Nothing tests how far the two crystals would react in time, or whether this interface could be grown. Other faces, endings or oxygen contents can give very different values."], "caution": "Some of these results are doubtful; see the notes after them.", "substrate": {"formula": "BaMoO3", "space_group": "Pm-3m", "lattice_lengths_A": [4.03, 4.03, 4.03], "face": "(111)", "cells_in_the_ending": 1, "outer_planes_before_relaxing": "Mo, BaO₃ at 1.2 Å, Mo at 2.3 Å", "on_the_relaxed_bare_face": "each element's outermost atom lies at a depth of 0.0 Å for Mo, 0.6 Å for O and 0.9 Å for Ba", "bare_work_function_eV": 4.0}, "film": {"formula": "YB6", "space_group": "Pm-3m", "lattice_lengths_A": [4.086, 4.086, 4.086], "face": "(111)", "cells_in_the_ending": 1, "outer_planes_before_relaxing": "B₃, Y at 0.5 Å, B₃ at 0.9 Å, B₃ at 2.4 Å", "on_the_relaxed_bare_face": "each element's outermost atom lies at a depth of 0.0 Å for B and 0.6 Å for Y", "note": "The lattice lengths are the unstrained crystal's, and the bare levels the strained film's.", "bare_work_function_eV": 4.33}, "fit": "1 cell of YB₆(111) on 1 of BaMoO₃(111), with [1-10] along [10-1], in 28.1 Å² and 60 atoms; the film is strained by −1.4% and −1.4% in the plane and +1.7% along its normal", "values": {"work_of_separation_J_per_m2": 3.0, "shortest_distance_across_A": 2.35, "contact_potential_eV": 0.33}, "standard_errors": {}, "definitions": {"work_of_separation_J_per_m2": "The energy to part the interface into two relaxed slabs, with the film still strained.", "shortest_distance_across_A": "The shortest distance between an atom of the substrate and one of the film.", "contact_potential_eV": "The film's work function less the substrate's, on the bare faces that join."}, "search": ["the learned potential PET-MAD, with D3's dispersion, relaxed 32 placings of 2 pairs of endings, and has a work of separation of 3.26 J/m² for this one", "BaMoO₃ ends, before relaxing and in one cell of its face, in Mo, BaO₃ at 1.2 Å, Mo at 2.3 Å", "YB₆ ends, before relaxing and in one cell of its face, in B₃, Y at 0.5 Å, B₃ at 0.9 Å, B₃ at 2.4 Å"], "other_endings": [], "bonding": "shortest distance across 2.35 Å (B–Mo, the film's atom first); contacts within 1.17 times their covalent radii and 0.7 Å of both atoms' shortest: B–Mo 21.3 per nm² at 2.35–2.52 Å, Y–O 10.7 per nm² at 2.44–2.45 Å, B–Ba 10.7 per nm² at 2.84–2.85 Å, Y–Mo 3.6 per nm² at 3.08 Å", "structure": {"cell_A": [[5.699, 0.0, 0.0], [-2.85, 4.936, 0.0], [0.0, 0.0, 35.84]], "symbols": "Ba O O O Mo Ba O O O Mo Ba O O O Mo Ba O O O Mo Ba O O O Mo B B B Y B B B B B B Y B B B B B B Y B B B B B B Y B B B B B B Y B B B", "substrate_atoms": 25, "positions_from_the_learned_potential_A": [[2.85, 1.65, 6.8], [-1.49, 4.15, 6.95], [0.0, 1.57, 6.95], [1.49, 4.15, 6.95], [5.7, 0.0, 7.82], [-0.0, 3.29, 9.06], [4.26, 0.83, 9.16], [2.85, 3.27, 9.16], [1.44, 0.83, 9.16], [2.85, 1.65, 10.32], [-0.0, 0.0, 11.46], [1.42, 2.47, 11.46], [2.85, 0.0, 11.46], [4.27, 2.47, 11.46], [-0.0, 3.29, 12.59], [2.85, 1.64, 13.87], [-1.44, 4.12, 13.77], [0.0, 1.63, 13.78], [1.44, 4.12, 13.77], [2.85, 4.93, 14.96], [-0.0, 3.28, 15.92], [4.33, 0.78, 16.24], [2.85, 3.35, 16.24], [1.37, 0.78, 16.24], [2.86, 1.63, 17.59], [0.81, 0.45, 29.04], [4.91, 0.44, 29.03], [2.86, 4.0, 29.04], [-0.01, 3.28, 28.44], [2.01, 1.14, 28.26], [3.71, 1.14, 28.26], [2.86, 2.61, 28.27], [3.71, 2.13, 26.81], [2.0, 2.13, 26.81], [2.85, 0.64, 26.81], [-2.84, 4.93, 26.34], [-0.87, 2.78, 25.85], [0.87, 2.78, 25.85], [0.0, 4.28, 25.85], [0.87, 3.77, 24.44], [-0.86, 3.78, 24.44], [0.0, 2.28, 24.44], [2.85, 1.64, 23.96], [1.99, 4.43, 23.48], [-1.98, 4.43, 23.48], [0.0, 0.98, 23.48], [0.86, 0.48, 22.06], [4.85, 0.48, 22.06], [2.85, 3.93, 22.06], [0.0, 3.28, 21.2], [1.99, 1.13, 21.1], [3.72, 1.13, 21.1], [2.85, 2.63, 21.09], [3.74, 2.15, 19.68], [1.96, 2.15, 19.68], [2.85, 0.6, 19.68], [2.85, 4.91, 18.0], [-0.86, 2.78, 18.62], [0.86, 2.78, 18.63], [0.0, 4.27, 18.63]], "relaxed_positions_A": [[2.85, 1.65, 6.8], [-1.49, 4.15, 6.95], [0.0, 1.57, 6.95], [1.49, 4.15, 6.95], [5.7, 0.0, 7.82], [-0.0, 3.29, 9.06], [4.26, 0.83, 9.16], [2.85, 3.27, 9.16], [1.44, 0.83, 9.16], [2.85, 1.65, 10.32], [0.0, 0.0, 11.46], [1.42, 2.47, 11.46], [2.85, 0.0, 11.46], [4.27, 2.47, 11.46], [-0.0, 3.29, 12.57], [2.85, 1.65, 13.87], [-1.44, 4.12, 13.75], [-0.0, 1.63, 13.76], [1.44, 4.12, 13.76], [2.84, 4.94, 14.95], [-0.01, 3.29, 15.95], [4.32, 0.79, 16.17], [2.84, 3.36, 16.17], [1.36, 0.79, 16.16], [2.86, 1.63, 17.57], [0.8, 0.45, 29.14], [4.91, 0.45, 29.13], [2.86, 4.01, 29.14], [-0.01, 3.29, 28.53], [2.0, 1.15, 28.36], [3.7, 1.15, 28.36], [2.85, 2.61, 28.36], [3.71, 2.13, 26.91], [2.0, 2.13, 26.91], [2.85, 0.65, 26.91], [-2.84, 4.93, 26.43], [-0.87, 2.78, 25.94], [0.87, 2.78, 25.94], [0.0, 4.29, 25.94], [0.87, 3.78, 24.53], [-0.86, 3.78, 24.53], [0.0, 2.29, 24.53], [2.85, 1.64, 24.06], [1.99, 4.43, 23.55], [-1.98, 4.43, 23.55], [0.0, 0.99, 23.55], [0.87, 0.49, 22.12], [4.84, 0.49, 22.12], [2.85, 3.93, 22.12], [-0.0, 3.28, 21.13], [1.98, 1.14, 21.11], [3.72, 1.14, 21.11], [2.85, 2.64, 21.11], [3.75, 2.15, 19.68], [1.95, 2.16, 19.69], [2.85, 0.6, 19.68], [2.84, 4.93, 18.03], [-0.88, 2.78, 18.6], [0.87, 2.78, 18.61], [-0.0, 4.29, 18.6]], "largest_force_eV_per_A": 0.05}, "notes_on_the_results": {"warnings": ["The joined cell has rearranged, moving an atom of Y in YB₆ by 1.2 Å, and another search could end elsewhere."]}, "run_times": ["structure search with the learned potential PET-MAD and D3 (60 atoms): 250 s on 16 vCPUs (AMD EPYC).", "r²SCAN+rVV10 relaxation of a slab in our DFT code, 3 runs (25 to 60 atoms): 32 to 96 s each on 16 vCPUs (AMD EPYC, Intel Xeon).", "r²SCAN+rVV10 single point of a slab in our DFT code, 3 runs (25 to 60 atoms): 27 to 243 s each on 16 vCPUs (Intel Xeon)."]}